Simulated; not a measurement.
{"formula": "ErPdCu4", "space_group": "F-43m", "property": "plasma frequency and Fermi velocity", "method": {"name": "r²SCAN", "program": "Our DFT code and BoltzTraP2 26.3.1", "known_error": "In our tests on 28 metals, its plasma frequencies missed the measured ones by 13% in the median and were mostly too high, most of all in the magnets Fe and FeSn, at 1.7 and 2.6 times the measured."}, "notes": ["BoltzTraP2 interpolated the bands from 3654 irreducible k-points. The sums over the Fermi surface are at 300 K, without spin–orbit coupling. The plasma frequency is Drude's, unscreened. All electrons are taken to have one mean free path λ, which isn't calculated. Correlations that make electrons heavier are left out.", "The remaining notes are on the crystal's structure and ground state.", "Er is calculated as trivalent, with its 4f electrons held in the core, so their moment and levels are left out. Its PAW file is pslibrary's, regenerated with an added f projector that was set by agreement with VASP."], "caution": "The crystal's structure or ground state is in some doubt; see the notes after the results.", "structure": {"cell": {"a": 6.969}, "sites": [["Er", "4a", 0, 0, 0], ["Pd", "4c", 0.25, 0.25, 0.25], ["Cu", "16e", 0.6241, 0.6241, 0.6241]], "relaxed_in": "r²SCAN", "starting_structure": "a calculated one from the Materials Project"}, "values": {"plasma_frequency_eV": 4.91, "rms_fermi_velocity_1e5_m_per_s": 4.43, "resistivity_times_mean_free_path_1e-16_ohm_m2": 11.0}, "ground_state": {"method": "r²SCAN", "program": "our DFT code", "energy_above_hull_meV_per_atom": 0, "magnetic_order_without_4f_moments": "none"}, "notes_on_the_results": {"notes": ["On their own k-mesh, these sums have 0.66 states per eV and atom at the Fermi level.", "The remaining notes are on the crystal's structure and ground state.", "Learned potentials relaxed some other structures of this formula and put them higher, and DFT didn't calculate them, so one may still be lower."]}, "run_times": {"this_property": ["Our DFT code, r²SCAN single point with band energies, 8 runs (6 atoms, 8×8×8 k-mesh): from 11 s (bands at 45 k-points) to 29 s (bands at 320 k-points) on 4 vCPUs (AMD EPYC), summing to 2.9 min.", "Our DFT code, r²SCAN single point with band energies, 5 runs (6 atoms, 8×8×8 k-mesh): from 12 s (bands at 511 k-points) to 24 s (bands at 1,218 k-points) on 16 vCPUs (AMD EPYC), summing to 93 s.", "BoltzTraP2, band interpolation and Boltzmann transport, 5 runs (6 atoms, 4 bands): from 10 s (45 irreducible k-points) to 30 s (1,330 irreducible k-points) on 4 vCPUs (Intel Xeon), summing to 73 s.", "BoltzTraP2, band interpolation and Boltzmann transport (6 atoms, 4 bands, 3,654 irreducible k-points): 2.4 min on 32 vCPUs (AMD EPYC).", "Together these used 2.0 vCPU-hours."]}}